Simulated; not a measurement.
{"material": "amorphous Si₈₇Zr₁₃ oxide", "family": "silicate glasses and oxynitrides", "design": {"base": "Si", "second": "Zr", "second_percent": 13, "third": null, "third_percent": 0, "fourth": null, "fourth_percent": 0, "nitrogen": 0}, "nominal_atomic_percent": {"O": 66.67, "Si": 29.0, "Zr": 4.33}, "method": "One cell of this glass, which learned potentials quenched from the melt and DFT then relaxed. One cell's values scatter about the glass's. Springs kept the hot anions from pairing. So fast a quench leaves more disorder than a real glass has, and the composition may really crystallise or unmix. VASP then calculated the cells in r²SCAN+rVV10 at one k-point, without spin. A cell counts as relaxed if no force is over 0.15 eV/Å. A learned potential proposes how the ions follow a strain or a field, and directions in which it slides are pinned. That can leave one cell's modulus a fifth too high. The moduli are Voigt's averages, an upper bound. Neighbours are counted within 1.32 times the cation's usual distance to its three nearest anions, and their means are over the cations. The mean bond length averages each kind of bond's median. The formation energy is from the elements' crystals and molecules, whose runs had their own cutoff and k-meshes, with no correction. The electrons' responses are plain r²SCAN's. The spectrum is of independent electrons on a finer mesh, with the empty bands raised by HSE06's shift. Tauc's line is fitted where α is 30,000 to 100,000 per cm, and no gap is given where it ends well below the cells' lowest transitions. The index is at 633 nm, from ε∞ in a finite field, with that spectrum's dispersion.", "check_against_measurements": {"summary": "Against measurements on dense films and bulk glasses of oxides and oxynitrides, this method's mean error, and its root-mean-square error in a change, were: density 1% low and 5% (45 cases); Young's modulus 18% low and 21% (29 cases); index 1% high and 3% (34 cases); dielectric constant κ 3% low and 37% (76 cases); Tauc gap 13% low and 23% (31 cases, and 1 with no value). Over amorphous materials of all sorts, they were 1% high and 2% for 50 bond lengths, and 1% high and 13% for 53 coordination numbers. No formation energy or thermal conductivity was compared.", "properties": {"density": {"bar": "met", "least_change_taken_as_resolved": "12%"}, "Young's modulus": {"bar": "missed, with an error in a change of 21% (23% among films), against a bar of 11% and 64% for predicting no change", "least_change_taken_as_resolved": "26%"}, "refractive index": {"bar": "missed, with an error in a change of 4.1% among films, against a bar of 3.5% and 19% for predicting no change", "least_change_taken_as_resolved": "7%"}, "dielectric constant κ": {"bar": "missed, with an error in a change of 37% (45% among films), against a bar of 15% and 90% for predicting no change", "least_change_taken_as_resolved": "57%"}, "Tauc gap": {"bar": "missed, with an error in a change of 23%, against a bar of 9% and 39% for predicting no change", "least_change_taken_as_resolved": "26%"}, "mean bond length": {"bar": "missed, with an error in a change of 2.7% among films, against a bar of 2% and 22% for predicting no change", "least_change_taken_as_resolved": "4%"}, "mean coordination number": {"bar": "missed, with an error in a change of 13% (15% among films), against a bar of 10% and 69% for predicting no change", "least_change_taken_as_resolved": "17%"}}}, "atoms_in_the_cell": {"O": 68, "Si": 29, "Zr": 5}, "density_g_per_cm3": 2.727, "youngs_modulus_gpa": 60.18, "mean_coordination": 4.118, "mean_bond_length_angstrom": 1.686, "formation_energy_ev_per_atom": -3.051, "bulk_modulus_gpa": 30.793, "shear_modulus_gpa": 25.624, "failures": [], "structure_from_the_learned_potential": {"cubic_cell_side_angstrom": 11.385, "positions_angstrom": {"O": [[5.524, 10.526, 10.165], [3.206, 2.811, 3.812], [4.103, 9.268, 3.114], [2.519, 5.123, 2.703], [3.731, 6.135, 8.96], [2.884, 8.319, 10.156], [5.89, 10.491, 1.722], [9.761, 9.95, 6.634], [6.237, 1.64, 6.139], [9.079, 0.523, 4.79], [2.595, 7.984, 7.555], [3.272, 11.273, 1.664], [10.781, 6.042, 4.036], [8.675, 5.301, 2.44], [9.423, 1.112, 9.577], [3.792, 7.915, 5.285], [4.886, 0.329, 3.722], [2.753, 7.322, 1.211], [1.047, 5.483, 5.862], [8.278, 9.923, 2.938], [0.032, 0.561, 5.739], [10.584, 9.847, 4.214], [6.196, 8.083, 4.419], [0.543, 8.126, 0.192], [1.654, 4.653, 8.185], [6.829, 7.995, 10.557], [9.461, 6.102, 10.864], [0.531, 1.742, 0.62], [7.596, 0.946, 2.639], [9.44, 7.812, 8.397], [1.234, 7.936, 5.17], [5.307, 3.234, 10.994], [10.352, 7.351, 6.136], [2.42, 10.117, 6.119], [10.298, 3.812, 0.767], [6.442, 3.404, 1.921], [3.608, 1.024, 10.277], [9.538, 7.807, 2.746], [0.785, 3.265, 2.659], [8.311, 2.94, 4.165], [5.618, 4.022, 4.832], [7.81, 4.136, 11.21], [10.719, 9.932, 1.666], [3.891, 10.939, 8.155], [7.162, 1.588, 11.337], [5.957, 6.145, 6.25], [2.991, 3.886, 10.208], [8.025, 2.584, 7.959], [4.593, 6.688, 3.004], [10.653, 2.28, 7.6], [5.068, 8.414, 8.622], [8.04, 6.225, 4.578], [4.263, 5.25, 0.792], [9.796, 3.786, 9.563], [3.539, 4.645, 6.305], [5.705, 3.772, 7.509], [1.606, 6.06, 10.484], [9.997, 9.458, 10.579], [1.373, 2.918, 6.244], [1.043, 10.612, 11.093], [8.127, 10.625, 0.506], [3.047, 2.928, 1.212], [5.92, 1.267, 8.761], [7.847, 8.125, 6.401], [1.53, 0.732, 7.763], [3.469, 1.143, 6.134], [7.561, 9.792, 8.986], [10.056, 1.795, 2.558]], "Si": [[4.506, 10.721, 2.526], [8.805, 1.527, 3.552], [2.488, 8.506, 6.023], [11.265, 9.609, 0.168], [2.373, 3.503, 2.663], [9.378, 4.489, 10.984], [1.939, 4.39, 6.616], [6.2, 9.106, 9.567], [5.179, 4.698, 6.272], [0.535, 1.652, 6.842], [6.481, 2.315, 7.558], [11.068, 2.664, 1.618], [6.989, 7.157, 5.478], [4.657, 8.025, 3.938], [3.925, 3.81, 0.124], [9.483, 2.461, 8.693], [9.376, 8.379, 6.909], [7.438, 10.876, 1.935], [2.809, 0.013, 7.042], [10.215, 10.915, 5.383], [9.326, 6.375, 3.42], [3.603, 7.754, 8.804], [3.519, 6.116, 1.936], [0.18, 6.705, 5.304], [2.485, 5.191, 9.435], [1.945, 7.481, 11.2], [4.686, 0.312, 9.344], [6.734, 3.065, 0.343], [9.801, 9.398, 2.872]], "Zr": [[7.205, 4.323, 3.441], [2.183, 0.718, 0.259], [4.679, 1.876, 4.832], [7.852, 0.126, 10.186], [8.843, 7.882, 10.218]]}}, "structure_relaxed_by_dft": {"cubic_cell_side_angstrom": 11.283, "positions_angstrom": {"O": [[5.507, 10.428, 10.184], [3.284, 2.666, 3.768], [3.808, 9.122, 3.138], [2.366, 4.944, 2.737], [3.614, 6.061, 8.88], [2.806, 8.167, 10.214], [5.732, 10.26, 1.83], [9.782, 9.809, 6.582], [6.399, 1.619, 6.06], [9.015, 0.457, 4.768], [2.524, 8.054, 7.62], [3.193, 11.237, 1.756], [10.703, 6.23, 3.933], [8.678, 5.221, 2.352], [9.504, 1.181, 9.524], [3.703, 7.771, 5.349], [4.792, 0.138, 3.895], [2.257, 7.143, 1.285], [1.081, 5.468, 5.683], [8.197, 9.802, 3.005], [0.107, 0.503, 5.611], [10.516, 9.676, 4.112], [6.034, 8.039, 4.326], [0.228, 8.104, 11.163], [1.599, 4.549, 8.009], [6.952, 7.994, 10.475], [9.483, 6.04, 10.871], [0.472, 1.618, 0.535], [7.381, 0.882, 2.723], [9.302, 7.81, 8.445], [1.146, 8.018, 5.275], [5.287, 3.306, 10.878], [10.231, 7.153, 6.238], [2.545, 10.13, 6.056], [10.281, 3.739, 0.804], [6.447, 3.328, 1.87], [3.697, 1.112, 10.253], [9.451, 7.766, 2.383], [0.79, 2.945, 2.704], [8.298, 2.91, 4.129], [5.625, 3.977, 4.741], [7.827, 4.046, 11.047], [10.644, 9.951, 1.558], [3.871, 10.826, 8.206], [7.136, 1.512, 11.185], [5.958, 6.101, 6.145], [2.881, 3.811, 10.092], [8.017, 2.658, 7.958], [4.333, 6.61, 2.977], [10.578, 2.296, 7.416], [5.029, 8.296, 8.679], [7.977, 6.315, 4.384], [4.022, 5.261, 0.747], [9.889, 3.822, 9.463], [3.537, 4.631, 6.178], [5.672, 3.728, 7.402], [1.393, 5.958, 10.29], [9.832, 9.778, 10.348], [1.392, 2.882, 6.014], [1.184, 10.489, 10.904], [7.99, 10.426, 0.609], [3.016, 2.855, 1.182], [5.909, 1.278, 8.662], [7.778, 8.094, 6.322], [1.545, 0.786, 7.68], [3.633, 1.283, 6.286], [7.443, 9.854, 8.788], [9.865, 1.629, 2.447]], "Si": [[4.352, 10.553, 2.626], [8.675, 1.45, 3.54], [2.463, 8.517, 6.069], [11.139, 9.713, 0.023], [2.353, 3.325, 2.679], [9.398, 4.428, 10.902], [1.94, 4.348, 6.44], [6.204, 9.068, 9.503], [5.169, 4.664, 6.171], [0.564, 1.643, 6.686], [6.509, 2.303, 7.5], [10.952, 2.5, 1.601], [6.92, 7.162, 5.356], [4.465, 7.909, 3.941], [3.855, 3.783, 0.086], [9.505, 2.503, 8.604], [9.288, 8.282, 6.915], [7.268, 10.699, 2.013], [2.885, 0.092, 7.049], [10.181, 10.75, 5.3], [9.264, 6.408, 3.235], [3.538, 7.692, 8.833], [3.234, 6.031, 1.938], [0.17, 6.719, 5.288], [2.358, 5.102, 9.297], [1.671, 7.36, 11.066], [4.743, 0.332, 9.329], [6.722, 3.0, 0.281], [9.725, 9.338, 2.739]], "Zr": [[7.202, 4.285, 3.364], [2.231, 0.753, 0.258], [4.785, 1.812, 4.83], [8.035, 0.036, 10.137], [8.946, 7.853, 10.32]]}}, "run_times": ["melt and quench on the learned potential PET-MAD-S 1.6 (with VASP's single points, to correct its pressure), 6 runs (99 to 102 atoms): 4,664 to 5,002 s each on 4 vCPUs (AMD EPYC).", "r²SCAN+rVV10 relaxation in VASP, 6 runs (99 to 102 atoms): 173 to 845 s each on 16 vCPUs (AMD EPYC).", "r²SCAN response to a field in VASP, 4 runs (99 to 102 atoms): 1,147 to 3,288 s each on 16 vCPUs (AMD EPYC, Intel Xeon).", "r²SCAN response to a field in VASP (again, by damped steps, as the Born charges had missed their sum rule), 3 runs (99 to 102 atoms): 1,441 to 2,488 s each on 16 vCPUs (AMD EPYC).", "r²SCAN+rVV10 force constants in VASP, 4 runs (99 to 102 atoms): 431 to 773 s each on 16 vCPUs (AMD EPYC, Intel Xeon).", "r²SCAN+rVV10 elastic constants in VASP, 6 runs (99 to 102 atoms): 468 to 1,109 s each on 16 vCPUs (AMD EPYC, Intel Xeon).", "HSE06 levels in VASP, 4 runs (99 to 102 atoms): 103 to 187 s each on 16 vCPUs (AMD EPYC).", "r²SCAN optical spectrum in VASP, 4 runs (99 to 102 atoms): 391 to 796 s each on 16 vCPUs (AMD EPYC, Intel Xeon)."]}